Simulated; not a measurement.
{"formula": "Ca2PI", "space_group": "R-3m", "property": "relaxed structure and formation energy", "method": {"name": "r²SCAN+rVV10", "program": "dft", "known_error": "On compounds with a large volume per atom in our tests, it missed measured formation enthalpies by 0.06 eV per atom and volumes by 1.7% on average. Its competing phases and elements may have used one too. Put on one zero, their energies agreed within 0.13 meV per atom in nine of ten, but about one magnetic run in fifty ended in another state."}, "notes": ["A learned potential took the relaxation's first steps, and DFT finished it. No distortion of lower symmetry was looked for, except any that an order of spins or orbitals brings, so the crystal may be unstable against one.", "The values with spin–orbit coupling rest on a further run, with no atom moved. All the others leave it out.", "The hull is built from a list of measured and predicted phases of these elements, in the same method. Most of those were relaxed by a learned potential and then loosely by DFT, which in a few left the potential's cell as it was.", "The formation energy is relative to fcc Ca, black P (measured enthalpies usually start from red P or else from white P, which lies higher) and solid I₂.", "The gap in r²SCAN+rVV10 is typically 20 to 30% too narrow, by our tests."], "caution": "Some of these results are doubtful; see the notes after them.", "structure": {"cell": {"a": 4.28, "c": 22.096}, "sites": [["Ca", "6c", 0, 0, 0.2697], ["P", "3a", 0, 0, 0], ["I", "3b", 0, 0, 0.5]], "relaxed_in": "r²SCAN+rVV10", "before_relaxation": {"source": "a measured one from the Crystallography Open Database", "space_group": "R-3m", "cell": {"a": 4.31, "c": 22.19}, "sites": [["Ca", "6c", 0, 0, 0.2703], ["P", "3a", 0, 0, 0], ["I", "3b", 0, 0, 0.5]]}}, "values": {"formation_energy_eV_per_atom": -1.647, "energy_above_hull_meV_per_atom": 0, "cohesive_energy_eV_per_atom": 4.0, "band_gap_eV": 1.9, "gap_is_direct": false, "least_direct_gap_eV": 2.17, "density_g_per_cm3": 3.38, "volume_Å3_per_atom": 29.22, "magnetic_order": "none", "formation_energy_with_spin_orbit_eV_per_atom": -1.64, "band_gap_with_spin_orbit_eV": 1.86, "least_direct_gap_with_spin_orbit_eV": 2.17, "dimensions_of_bonding": 3, "is_polar": false, "nearest_neighbours_Å": {"Ca–P": 2.84, "Ca–I": 3.36}, "neighbours": {"Ca": "3 P at 2.84 Å and 3 I at 3.36 Å [CaP₃I₃ octahedron, angles 79 to 98°]", "P": "6 Ca at 2.84 Å", "I": "6 Ca at 3.36 Å"}, "shortest_distances_of_other_pairs_Å": {"Ca–Ca": 3.74}, "lowest_mixture_of_other_formulas": [{"formula": "Ca3PI3", "space_group": "I4_132", "share_of_atoms": 0.583, "formation_energy_eV_per_atom": -1.758, "structure_is_from": "the Materials Project"}, {"formula": "Ca3P2", "space_group": "C2/m", "share_of_atoms": 0.417, "formation_energy_eV_per_atom": -1.333, "structure_is_from": "OQMD"}], "energy_above_that_mixture_meV_per_atom": -67}, "measured": ["Measured at an unlisted temperature: a = 4.310 Å and c = 22.190 Å (Hadenfeldt and Herdejürgen, Zeitschrift für anorganische und allgemeine Chemie 558, 35, 1988; COD 1538036). The relaxed volume is 1.8% smaller. In the measured cell, the relaxed fractional coordinates put every atom within 0.02 Å of its measured place.", "Measured: volume 29.75 Å³/atom (diffraction)."], "notes_on_the_results": {"notes": ["Through its 3 P and 3 I, Ca shares edges with 12 Ca, and corners with 6 Ca (Ca–P/I–Ca 180°).", "Learned potentials relaxed some other structures of this formula and put them higher, and DFT didn't calculate them, so one may still be lower. The nearest is in space group P1, and is estimated to lie about 30 meV per atom higher.", "The relaxed crystal is itself among the listed phases, one from the Materials Project, and the Materials Project or the COD lists a sample in its space group.", "No moments survive from a start with parallel spins.", "The band gap is indirect, from Γ to the zone-boundary point k = (0, 0.5, 1). The least direct gap lies at the zone-boundary point k = (0, 0.5, 1). Here k is in the reciprocal axes of the conventional cell."]}, "run_times": {"relaxation_and_ground_state": ["r²SCAN+rVV10 single point, 3 runs (4 atoms): from 4 s (81 k-points, spin-polarised) to 7 s (392 k-points) on 4 vCPUs (AMD EPYC), summing to 16 s.", "r²SCAN+rVV10 relaxation (4 atoms, 81 k-points, 5 steps): 6 s on 4 vCPUs (AMD EPYC).", "r²SCAN+rVV10 single point with band energies, 2 runs (4 atoms, 81 k-points): 4 s (bands at 8 k-points) and 7 s (bands at 68 k-points) on 4 vCPUs (AMD EPYC).", "r²SCAN+rVV10+SOC single point with band energies (4 atoms, 50 k-points, bands at 10 k-points): 7 s on 4 vCPUs (AMD EPYC).", "Together these used 2.7 vCPU-minutes."]}}